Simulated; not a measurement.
{"formula": "PbZrSiO5", "space_group": "C2/c", "property": "effective masses", "method": {"name": "r²SCAN without spin–orbit coupling or phonons, as the bare bands' conductivity masses, averaged over each edge's carriers at 300 K", "program": "The DFT code and BoltzTraP2 26.3.1", "known_error": "Without spin–orbit coupling, masses in compounds of Tl, Pb, Bi, Po or At can be far off, and in our tests on two lead chalcogenides were about four times the measured ones or more."}, "notes": ["A carrier's mass is the harmonic mean over directions.", "The distance to the next band is the least at one k-point, among the states within 0.1 eV of the edge.", "Spin–orbit coupling on its heavy atoms can change the masses markedly.", "Coordinates of k are in the reciprocal axes of the conventional cell.", "The remaining notes are on the crystal's structure and ground state.", "The gap in r²SCAN is typically 20 to 30% too narrow, by our tests.", "With spin–orbit coupling a gap in r²SCAN is usually too narrow, so it needn't be nearer the real one than the gap without."], "structure": {"cell": {"a": 6.938, "b": 9.264, "c": 7.525, "beta": 114.3}, "sites": [["Pb", "4e", 0, 0.3271, 0.25], ["Zr", "4a", 0, 0, 0], ["Si", "4e", 0, 0.6833, 0.25], ["O", "4e", 0, 0.0774, 0.25], ["O", "8f", 0.093, 0.2125, 0.6244], ["O", "8f", 0.1852, 0.4215, 0.9005]], "relaxed_in": "r²SCAN", "starting_structure": "a calculated one from the Alexandria database"}, "values": {"electron_mass_mₑ": 1.4, "electron_masses_by_direction_mₑ": {"at 6° from the normal to the ab plane": 0.8, "at 6° from a": 1.4, "along b": 5.5}, "electron_density_of_states_mass_mₑ": 4.1, "effective_density_of_conduction_states_at_300_K_per_cm3": 2.1e+20, "conduction_bottom_at": "near k = (0.39, 0.32, −0.47)", "distance_to_the_next_conduction_band_eV": 0.27, "hole_mass_mₑ": 1.3, "hole_masses_by_direction_mₑ": {"along b": 0.79, "at 8° from [101]": 1.7, "at 2° from [10−1]": 2.7}, "hole_density_of_states_mass_mₑ": 1.5, "effective_density_of_valence_states_at_300_K_per_cm3": 4.6e+19, "valence_top_at": "Γ", "distance_to_the_next_valence_band_eV": 0.58}, "ground_state": {"method": "r²SCAN", "program": "dft", "energy_above_hull_meV_per_atom": 37, "magnetic_order": "none"}, "run_times": {"this_property": ["r²SCAN single point with band energies, 5 runs (16 atoms, 45 k-points): from 7 s (bands at 88 k-points) to 24 s (bands at 266 k-points) on 16 vCPUs, summing to 85 s.", "r²SCAN single point with band energies (16 atoms, 45 k-points, bands at 1 k-point): 10 s on 4 vCPUs (Intel Xeon).", "BoltzTraP2, band interpolation and Boltzmann transport (16 atoms, 5 bands, 602 irreducible k-points): 10 s on 4 vCPUs (AMD EPYC).", "Together these used 24 vCPU-minutes."]}}